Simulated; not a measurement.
{"formula": "CaAgZn2Al2", "space_group": "P-3m1", "property": "relaxed structure and formation energy", "method": {"name": "r²SCAN", "program": "dft", "known_error": "On alloys and other crystals with few anions or none in our tests, it missed measured formation enthalpies by 0.05 eV per atom and volumes by 1.5% on average. Its competing phases and elements may have used any of our builds. Put on one zero, their energies agreed within 0.13 meV per atom in nine of ten, but about one magnetic run in fifty ended in another state."}, "notes": ["A learned potential took the relaxation's first steps, and DFT finished it. No distortion of lower symmetry was looked for, except any that an order of spins or orbitals brings, so the crystal may be unstable against one.", "The hull is built from a list of measured and predicted phases of these elements, in the same method. Most of those were relaxed by a learned potential and then loosely by DFT, which in a few left the potential's cell as it was.", "In our tests the cohesive energies of 22 transition metals missed by 0.4 eV per atom on average, and a compound carries its elements' errors in proportion.", "The states at the Fermi level are averaged over about 0.1 eV.", "The formation energy is relative to fcc Ca, fcc Ag, hcp Zn and fcc Al.", "Our list of phases has no other structure of this formula, so none was compared."], "values": {"formation_energy_eV_per_atom": -0.178, "energy_above_hull_meV_per_atom": 118, "cohesive_energy_eV_per_atom": 2.69, "band_gap_eV": 0.0, "states_at_fermi_level_per_eV_per_atom": 0.32, "unenhanced_sommerfeld_coefficient_mJ_per_K2_per_mol_of_atoms": 0.75, "density_g_per_cm3": 4.82, "volume_Å3_per_atom": 19.1, "magnetic_order": "none", "dimensions_of_bonding": 3, "is_polar": false, "nearest_neighbours_Å": {"Zn–Al": 2.52, "Ag–Al": 2.81, "Ca–Zn": 3.17}, "neighbours": {"Ca": "6 Zn at 3.17 Å, 6 Al at 3.37 Å and 2 Ag at 3.51 Å", "Ag": "6 Al at 2.81 Å, 6 Zn at 2.96 Å and 2 Ca at 3.51 Å", "Zn": "4 Al (3 at 2.52 and 1 at 2.83 Å), 3 Ag at 2.96 Å and 3 Ca at 3.17 Å", "Al": "4 Zn (3 at 2.52 and 1 at 2.83 Å), 3 Ag at 2.81 Å and 3 Ca at 3.37 Å"}, "shortest_distances_of_other_pairs_Å": {"Al–Al": 3.56}, "lowest_mixture_of_other_formulas": [{"formula": "CaAg2Al3", "space_group": "P6/mmm", "share_of_atoms": 0.411, "formation_energy_eV_per_atom": -0.302, "structure_is_from": "Alexandria"}, {"formula": "CaZn2Al2", "space_group": "I4/mmm", "share_of_atoms": 0.32, "formation_energy_eV_per_atom": -0.338, "structure_is_from": "the Materials Project"}, {"formula": "CaAgZn5", "space_group": "Pnma", "share_of_atoms": 0.209, "formation_energy_eV_per_atom": -0.245, "structure_is_by_analogy": true}, {"formula": "Ca4Zn51", "space_group": "R-3", "share_of_atoms": 0.061, "formation_energy_eV_per_atom": -0.196, "structure_is_from": "the Materials Project"}], "energy_above_that_mixture_meV_per_atom": 118}, "structure": {"cell": {"a": 4.339, "c": 7.027}, "sites": [["Ca", "1a", 0, 0, 0], ["Ag", "1b", 0, 0, 0.5], ["Zn", "2d", "1/3", "2/3", 0.277], ["Al", "2d", "1/3", "2/3", 0.6801]], "relaxed_in": "r²SCAN", "before_relaxation": {"source": "a calculated one from the Alexandria database", "space_group": "P-3m1", "cell": {"a": 4.38, "c": 7.054}, "sites": [["Ca", "1a", 0, 0, 0], ["Ag", "1b", 0, 0, 0.5], ["Zn", "2d", "1/3", "2/3", 0.2719], ["Al", "2d", "1/3", "2/3", 0.6856]]}}, "notes_on_the_results": {"notes": ["No lower state came from starting with parallel spins."]}, "run_times": {"relaxation_and_ground_state": ["The learned potential PET-MAD, first guess at the structure, which DFT may not use (6 atoms): 12 s on 4 vCPUs (AMD EPYC).", "r²SCAN single point, 5 runs (6 atoms): from 8 s (320 k-points, light settings) to 20 s (972 k-points) on 4 vCPUs (Intel Xeon), summing to 66 s.", "r²SCAN relaxation (6 atoms, 450 k-points, 6 steps): 22 s on 4 vCPUs (Intel Xeon).", "r²SCAN single point with band energies (6 atoms, 450 k-points, bands at 254 k-points): 41 s on 4 vCPUs (Intel Xeon).", "Together these used 9.4 vCPU-minutes."]}}